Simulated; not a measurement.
{"formula": "Tl4CdI6", "space_group": "P4/mnc", "property": "effective masses", "method": {"name": "r²SCAN+rVV10 without spin–orbit coupling or phonons, as the bare bands' conductivity masses, averaged over each edge's carriers at 300 K", "program": "The DFT code and BoltzTraP2 26.3.1", "known_error": "Without spin–orbit coupling, masses in compounds of Tl, Pb, Bi, Po or At can be far off, and in our tests on two lead chalcogenides were about four times the measured ones or more."}, "notes": ["A carrier's mass is the harmonic mean over directions.", "The distance to the next band is the least at one k-point, among the states within 0.1 eV of the edge.", "Spin–orbit coupling on its heavy atoms can change the masses markedly.", "The remaining notes are on the crystal's structure and ground state.", "Without spin–orbit coupling, the gap in r²SCAN+rVV10 of a halide of Tl or Pb is typically about 10% too narrow.", "With spin–orbit coupling a gap in r²SCAN+rVV10 is usually too narrow, so it needn't be nearer the real one than the gap without."], "caution": "The crystal's structure or ground state is in some doubt; see the notes after the results.", "values": {"electron_mass_mₑ": 0.35, "electron_masses_by_direction_mₑ": {"in the ab plane": 0.41, "along c": 0.28}, "electron_density_of_states_mass_mₑ": 0.35, "effective_density_of_conduction_states_at_300_K_per_cm3": 5.1e+18, "conduction_bottom_at": "Γ", "distance_to_the_next_conduction_band_eV": 0.06, "hole_mass_mₑ": 0.63, "hole_masses_by_direction_mₑ": {"in the ab plane": 0.76, "along c": 0.47}, "hole_density_of_states_mass_mₑ": 0.63, "effective_density_of_valence_states_at_300_K_per_cm3": 1.2e+19, "valence_top_at": "Γ", "distance_to_the_next_valence_band_eV": 0.31}, "structure": {"cell": {"a": 9.102, "c": 9.706}, "sites": [["Tl", "8g", 0.1457, 0.6457, 0.25], ["Cd", "2a", 0, 0, 0], ["I", "4e", 0, 0, 0.2933], ["I", "8h", 0.1417, 0.3122, 0]], "relaxed_in": "r²SCAN+rVV10", "starting_structure": "a measured one from the Crystallography Open Database"}, "ground_state": {"method": "r²SCAN+rVV10", "program": "dft", "energy_above_hull_meV_per_atom": 0, "magnetic_order": "none"}, "notes_on_the_results": {"notes": ["The remaining notes are on the crystal's structure and ground state.", "The ground state's band edges weren't searched for again with spin–orbit coupling, so its gap with that may be too wide."]}, "run_times": {"this_property": ["r²SCAN+rVV10 single point with band energies, 5 runs (22 atoms, 3×3×3 k-mesh): from 17 s (bands at 18 k-points) to 1.7 min (bands at 320 k-points) on 16 vCPUs (AMD EPYC), summing to 4.8 min.", "BoltzTraP2, band interpolation and Boltzmann transport (22 atoms, 9 bands, 128 irreducible k-points): 4 s on 4 vCPUs (AMD EPYC).", "Together these used 77 vCPU-minutes."]}}